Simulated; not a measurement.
{"what": "Modifying a surface, as before an etch: added S, on bare ZrN(100)", "coverage": "4 S atoms in the cell, which is 4.8 per nm², or 1/2 for each (1×1) cell of the unreconstructed face", "series": "The coverage changes, through 1, 2, 4, 6, 8, 12 and 16 in the cell.", "method": "Plane-wave PAW DFT in our DFT code, with a smooth cutoff centred on 570 eV, a shifted 4×4 mesh, a dipole correction, and Gaussian smearing of 0.2 eV, extrapolated to zero. Slabs and gases were relaxed in r²SCAN+rVV10. RPBE and rev-vdW-DF2 are single points on the r²SCAN+rVV10 structures and lattice, and of those only rev-vdW-DF2 has dispersion. The cell keeps the untreated lattice, so a modified layer can be strained. Energies have no zero-point, thermal or spin–orbit terms, and none is a barrier. Each slab's energy had a search for lower electronic states, spin-polarised ones included. Each gas is the lowest of a few shapes, in each functional's own lowest spin, which needn't be the measured ground state.", "starting_surface": "Zr₃₂N₃₂, over 83.8 Å². The slab was cut from the bulk crystal, with 4 atomic layers. The lowest 2 are held at the bulk's places.", "search": "Basin hopping with short anneals, on the learned potentials PET-MAD-XS and PET-MAD-S (1.6), which have no spin, tried 6,713 structures, with the added atoms on the surface, in its bonds and beneath it. From the lowest, 200 more were tried on another learned potential. The lowest structures on like materials and with other added elements were also tried here, first on a learned potential. The surface's own atoms could move, but none was added or lost. A structure didn't count if a molecule had come off, if two like added atoms had bonded, if one lay among the held atoms, or if it stood over 6 Å above the starting top. DFT calculated 19 of them and relaxed 3, with PET-MAD-S choosing the optimiser's steps. DFT ranked them without spin, apart from the few that had a search for lower states, and then tried 17 of the others again with spin. The lowest in this cell needn't be the real surface's form, nor one that it can reach.", "known_errors": "This surface's values haven't been checked against measurements. On elemental metals, r²SCAN+rVV10 overbound 14 measured adatoms by a mean 12% of their bonds (0.41 eV), and RPBE erred by 5%. Against nine measured enthalpies of reactions among main-group gases, the bare electronic energies were off by a mean 2% (0.16 eV) in r²SCAN+rVV10, 8% in RPBE, 5% in rev-vdW-DF2 and 2% in HSE06. Against four of tungsten's fluorides, which also lack spin–orbit coupling, r²SCAN+rVV10 overbound by a mean 7% (0.9 eV). Removal energies haven't been checked against measurements, and aren't etch rates. They can jump by several eV between coverages, with how well the hole heals. Of about 1,600 whose remaining atoms another calculation also reached, a fifth were over 10% lower with the rest in its lowest known form. RPBE's removal energies can be far below the others'. In one test each on Si, TiN and HfO₂, relaxing the slabs in RPBE at its own volume raised them by 1, 5 and 19% (up to 0.65 eV), which closed under a fifth of that difference. A second search, twice as hard and from another seed, ended over 0.05 eV a cell above or below the first in 3 of 78 plain overlayers, and in 33 of 76 rebuilt layers. Those 33 differed by a median 3% of the mean reaction energy (0.04 eV), and four by over 10%. On the same structures and one k-point, VASP differed from our DFT code by a mean 0.7% in both 173 reaction energies (0.01 eV) and 100 removal energies (0.03 eV). Lower structures can still have been missed. A rebuilt layer's shift of levels depends on the structure that its search ended in, which all the methods share. In 76 such layers a second search moved it by a mean 22% (0.24 eV) in r²SCAN+rVV10, and by up to 2 eV, with a change of sign. It moved 78 plain overlayers' shifts by a mean 4%, and seven of those by 0.05 to 0.5 eV.", "lowest_structure_in_r²SCAN+rVV10": "Back bonds broken in the cell: 6. Added atoms that lie beneath a neighbour: 0. Atoms other than H, N, O, S and halogens that lie over 1.2 Å from the starting places that they best match: 2 Zr (up to 2.1 Å; 1 lifted by over 1.5 Å, and at most 1.7).", "reaction_energies_eV (negative is downhill)": [{"reaction": "1/2 S₂(g) → S(surface)", "mean_from_the_starting_surface": {"r²SCAN+rVV10": -2.49, "RPBE": -1.83, "rev-vdW-DF2": -2.1}, "methods_on_its_sign": "they agree", "mean_from_2_to_4_in_the_cell": {"r²SCAN+rVV10": -2.44, "RPBE": -1.84, "rev-vdW-DF2": -2.03}}, {"reaction": "S(g) → S(surface)", "mean_from_the_starting_surface": {"r²SCAN+rVV10": -4.91, "RPBE": -4.17, "rev-vdW-DF2": -4.57}, "methods_on_its_sign": "they agree"}, {"reaction": "H₂S(g) → S(surface) + H₂(g)", "mean_from_the_starting_surface": {"r²SCAN+rVV10": -1.67, "RPBE": -1.07, "rev-vdW-DF2": -1.34}, "methods_on_its_sign": "they agree"}], "taking_off_an_atom": {"about": "The energy to take one atom of the surface into the gas, alone or with ligands from within 5 Å. PET-MAD-S ranked up to 12 unlike atoms that have enough within that reach, mostly with only their own and the nearest others, and DFT relaxed what the easiest of those left behind. That had no further search, so each value is an upper bound on its reaction's energy in this cell. A lone atom was taken from a modified site. Bonds and moves are net changes, since a like atom can drop into the hole. Only these products were tried.", "from_this_surface": [{"leaves_as": "Zr(g)", "its_unpaired_electrons_in_r²SCAN+rVV10": 4, "energy_eV": {"r²SCAN+rVV10": 8.59, "RPBE": 7.94, "rev-vdW-DF2": 9.22}, "methods_on_the_sign": "they agree", "bonds_cut": {"Zr–N": 5, "Zr–S": 1}, "net_bonds_gained_by_the_rest": {"Zr–S": 1}, "atoms_tried": 5, "largest_move_of_the_rest_Å": 1.47}], "from_the_starting_surface": [{"leaves_as": "Zr(g)", "its_unpaired_electrons_in_r²SCAN+rVV10": 4, "energy_eV": {"r²SCAN+rVV10": 8.88, "RPBE": 8.31, "rev-vdW-DF2": 9.48}, "methods_on_the_sign": "they agree", "bonds_cut": {"Zr–N": 5}, "atoms_tried": 1, "largest_move_of_the_rest_Å": 0.18}]}, "the_modified_layer": {"about": "All in r²SCAN+rVV10, as means over each group. For the surface's own atoms, two numbers are the values before and after the modification. Bonds are judged by distance. A back bond joins two of the starting surface's atoms, other than H and terminal groups, and counts as broken once it's 25% longer or another atom has gone into it. ICOHP (more negative for a stronger covalent bond, and not a bond energy) and the bond order ICOBI come from our DFT code's own, still provisional projection, and compare only between bonds of the same elements. Bader's charges are left out where their basins are in doubt. Löwdin's depend on the projection, and show only trends.", "added_atoms": [{"atoms": "2 S, bonded to 2 Zr", "height_over_those_Å": 1.62, "Bader_charge_e": -1.05, "Löwdin_charge_e": -0.45, "S–Zr": {"length_Å": 2.505, "range_Å": [2.35, 2.7], "ICOHP_eV": -4.55, "ICOBI": 0.95}}, {"atoms": "2 S, bonded to 3 Zr", "height_over_those_Å": 1.46, "Bader_charge_e": -1.16, "Löwdin_charge_e": -0.49, "S–Zr": {"length_Å": 2.615, "range_Å": [2.53, 2.71], "ICOHP_eV": -3.41, "ICOBI": 0.64}}], "lowest_and_highest_added_atom_over_the_starting_top_Å": [2.0, 2.52], "mean_distance_to_the_nearest_like_added_atom_Å": {"S": 3.84}, "the_surface's_atoms": [{"atoms": "4 Zr, bonded to 1 S of the added atoms", "rise_Å": 0.2, "Bader_charge_e": [1.99, 2.21], "change_of_Löwdin_charge_e": 0.16, "back_bonds_an_atom": {"before": 5.0, "kept": 5.0}, "kept_back_bonds": {"to": "N", "length_Å": [2.268, 2.3], "ICOHP_eV": [-3.69, -3.5], "ICOBI": [0.581, 0.544]}}, {"atoms": "1 Zr, bonded to 3 S of the added atoms", "rise_Å": 1.2, "Bader_charge_e": [2.0, 2.2], "change_of_Löwdin_charge_e": 0.14, "back_bonds_an_atom": {"before": 5.0, "kept": 2.0, "broken": 3.0}, "kept_back_bonds": {"to": "N", "length_Å": [2.293, 2.123], "ICOHP_eV": [-3.58, -4.96], "ICOBI": [0.555, 0.769]}}, {"atoms": "1 lifted Zr, bonded to 3 S of the added atoms", "rise_Å": 1.67, "Bader_charge_e": [1.99, 2.08], "change_of_Löwdin_charge_e": 0.0, "back_bonds_an_atom": {"before": 5.0, "kept": 2.0, "broken": 3.0}, "kept_back_bonds": {"to": "N", "length_Å": [2.293, 2.291], "ICOHP_eV": [-3.58, -3.41], "ICOBI": [0.555, 0.549]}}], "broken_back_bonds_in_the_cell": 6}, "levels_eV": {"work_function_before_and_after": {"r²SCAN+rVV10": [2.29, 5.23], "RPBE": [2.13, 5.07], "rev-vdW-DF2": [2.72, 5.38]}, "its_change": {"r²SCAN+rVV10": 2.95, "RPBE": 2.94, "rev-vdW-DF2": 2.65}}, "other_structures": {"others_that_r²SCAN+rVV10_relaxed_to_within_0.01_to_0.2_eV_a_cell": 0, "some_with_other_sites_or_bonds (which needn't be the next lowest)": [{"r²SCAN+rVV10_energy_above_this_one_eV_a_cell": 0.76, "added_atoms": "4 S bonded to 2 Zr. Broken bonds of the surface's own: 0."}]}, "structure": {"about": "Relaxed in r²SCAN+rVV10, in Cartesian Å, and without its 32 deepest atoms.", "cell": [[9.154, 0.0, 0.0], [0.0, 9.154, 0.0], [0.0, 0.0, 26.0]], "added": ["S 2.22 6.93 11.44", "S 3.63 3.04 11.27", "S 6.11 5.53 11.27", "S 7.54 1.61 10.92"], "others": ["Zr 3.72 5.43 10.44", "Zr 6.00 3.15 9.97", "Zr 6.75 6.68 9.02", "Zr 2.48 2.41 9.02", "Zr 8.88 0.28 8.98", "Zr 2.04 7.12 8.86", "N 9.02 6.87 8.84", "N 2.28 0.13 8.84", "N 4.44 6.91 8.84", "N 2.25 4.71 8.84", "Zr 0.03 4.50 8.82", "Zr 4.65 9.13 8.82", "N 0.34 2.36 8.73", "N 6.79 8.81 8.73", "N 4.67 2.11 8.69", "N 7.04 4.48 8.69", "N 9.12 0.04 6.73", "N 0.03 4.59 6.68", "N 4.56 9.13 6.68", "N 2.35 2.34 6.65", "N 6.82 6.80 6.65", "N 2.24 6.92 6.62", "Zr 2.36 4.60 6.62", "Zr 4.55 6.80 6.62", "Zr 6.83 4.51 6.59", "Zr 4.64 2.32 6.59", "Zr 6.86 0.00 6.59", "Zr 9.15 2.29 6.59", "Zr 9.09 6.91 6.58", "Zr 2.25 0.06 6.58", "N 4.59 4.57 6.53", "N 6.90 2.26 6.50"]}, "run_times": ["r²SCAN+rVV10 relaxation of the starting surface in our DFT code, with other functionals' single points (64 atoms): 1,320 s on 16 vCPUs (AMD EPYC).", "r²SCAN+rVV10 relaxations of a gas in our DFT code, with other functionals' single points, 5 runs (1 to 3 atoms): 29 to 671 s each on 8 vCPUs (AMD EPYC, Intel Xeon).", "relaxations with the treatment undone, on the learned potential PET-MAD-S (1.6): 15 s on 32 vCPUs (AMD EPYC 9755).", "r²SCAN+rVV10 relaxations of the surfaces that products leave behind, in our DFT code, with other functionals' single points, 2 runs (63 to 67 atoms): 606 to 654 s each on 32 vCPUs (AMD EPYC, Intel Xeon).", "basin hopping on the learned potentials PET-MAD-XS and PET-MAD-S (1.6), 2 runs (68 atoms): 506 to 534 s each on 16 vCPUs (AMD EPYC, Intel Xeon).", "random changes to structures, with no calculation: 8 s on 4 vCPUs (Intel Xeon).", "relaxations with a learned potential, and not DFT, 3 runs (68 atoms): 1 to 22 s each on one shared H100.", "r²SCAN+rVV10 relaxations of a coverage's candidates in our DFT code, with other functionals' single points, 2 runs (68 atoms): 1,468 to 4,237 s each on 32 vCPUs (AMD EPYC, Intel Xeon)."]}